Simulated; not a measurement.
{"material": "HfSn on InGaP₂(001)", "family": "metallic compounds on III–V and II–VI semiconductors", "design": {"semiconductor": "InGaP2", "face": "(001)", "contact": "HfSn"}, "name": "HfSn on InGaP₂(001)", "semiconductor": "InGaP2", "semiconductor_face": "(001)", "contact": "HfSn", "contact_structure": "relaxed from COD 2310242", "contact_space_group": "P2_13", "spin": "none, so any magnetic order is left out", "terminating_element": null, "segregated_element": null, "method": "Periodic cells of alternating semiconductor and contact, each with two interfaces and its own orientation of the contact, which takes the strain. The learned potential PET-MAD chose each cell's endings and arrangement. Our DFT code then relaxed all but the semiconductor's middle in r²SCAN (PAW, 480 eV). A barrier joins r²SCAN's Fermi level to the bulk's HSE06 band edges through the electrostatic potential in that middle, with spin–orbit coupling in the valence edge. It and the interface energy are means of the cell's two interfaces. The interface energy is against the bulk semiconductor and the strained contact, whose strain energy is the learned potential's, at the chemical potentials given, which are in the middle of any range that is left free, and against the pure element for any added atoms. That with no reservoir has each cell at the potentials that favour it least, of those that the two crystals allow with the difference between the two mixed elements held as given. A relaxation has settled once its forces are under 0.12 eV/Å and the next step promises under 0.03 eV, or once they are under 0.35 eV/Å and two steps have gained under 0.03 eV.", "check_against_measurements": {"summary": "This method failed its comparison with measurements on such contacts. Against 47 published barriers of cleanly laid contacts on III–V crystals, nearly all pure metals and two on an antimony-covered face, it was 0.30 eV off (root mean square), and 0.19 eV too low on average. The difference between two contacts on one crystal was 0.22 eV off, which is worse than the 0.17 eV of predicting none, though the difference between two semiconductors under one metal did beat that. These compounds, the ordered alloys and interface energies are unchecked. So these values are this method's, and aren't known to be a real contact's.", "properties": {}}, "notes": ["every interface is clean and at 0 K; the search lets the outer 3 to 4 Å of each crystal mix, which for a reactive metal can take up most or all of the contact, as that may be only 11 Å thick", "the search is short and can miss the lowest arrangement, and the barriers have no image lowering or band bending", "the k-mesh is shifted to leave out the zone's centre, so states at a band's very edge aren't sampled; a negative barrier means that the Fermi level lies in the band, and its size is rough", "VASP supplied the band edges' small steps from the k-mesh to the true extrema, and the spin–orbit shift", "the two mixed elements' chemical potentials differ as the energies of formation of InP and GaP do, or as nearly as the contact allows", "InGaP₂ is an ordered crystal, which stands for the alloy with equal parts"], "caution": "Some of these results are doubtful; see the notes after them.", "electron_barrier_eV": 0.9, "hole_barrier_eV": 0.84, "hse06_band_gap_eV": 1.73, "interface_energy_J_per_m2": -0.04, "interface_energy_with_no_reservoir_J_per_m2": 0.4, "values_are": "means over the cells", "cells_without_a_result": 0, "barrier_standard_error_eV": 0.17, "barrier_standard_error_is": "from the difference between a cell's two interfaces", "chemical_potentials_against_the_elements_eV": {"In": -0.35, "Ga": -0.64, "P": -0.35, "Hf": -0.36, "Sn": -0.36}, "cells": [{"contact_face": "(100)", "contact_strains_percent": [0.3, 0.3], "area_angstrom2": 64.1, "formula": "Ga15Hf21In16P38Sn17", "electron_barrier_eV": 0.84, "hole_barrier_eV": 0.89, "interface_energy_J_per_m2": -0.06, "rough_electron_barriers_at_the_semiconductors_upper_and_lower_faces_from_the_field_in_its_middle_eV": [0.62, 1.06], "k_mesh": [4, 4, 1], "largest_force_eV_per_angstrom": 0.104, "relaxation_settled": true, "thickest_mixed_layer_angstrom": 0.9, "contact_atoms": 38, "contact_atoms_over_3.6_angstrom_from_the_semiconductors": 20, "structure_from_the_learned_potential": {"lattice_angstrom": [[8.004, 0.0, 0.0], [0.0, 8.004, 0.0], [0.296, -4.039, 37.406]], "species": ["Hf", "Sn", "Sn", "Hf", "Sn", "Hf", "Sn", "Hf", "Sn", "P", "Hf", "Hf", "Hf", "P", "P", "P", "P", "In", "In", "In", "In", "P", "P", "P", "P", "Ga", "Ga", "Ga", "Ga", "P", "P", "P", "P", "In", "In", "In", "In", "P", "P", "P", "P", "Ga", "Ga", "Ga", "Ga", "P", "P", "P", "P", "In", "In", "In", "In", "P", "P", "P", "P", "Ga", "Ga", "Ga", "Ga", "P", "P", "P", "P", "In", "In", "In", "In", "P", "P", "P", "P", "Ga", "Ga", "P", "Hf", "P", "Hf", "P", "P", "P", "Ga", "Hf", "Hf", "Sn", "Sn", "Hf", "Sn", "Sn", "Hf", "Hf", "Hf", "Sn", "Sn", "Sn", "Sn", "Hf", "Hf", "Hf", "Hf", "Sn", "Sn", "Sn", "Sn", "Hf", "Hf"], "cartesian_positions_angstrom": [[4.788, 7.604, -16.101], [1.812, 6.571, -15.799], [6.064, 2.31, -15.715], [0.799, 3.662, -15.627], [2.988, 1.745, -15.376], [3.968, 4.751, -14.95], [6.87, 5.957, -14.95], [7.521, 0.684, -13.442], [4.099, 7.5, -13.283], [0.454, 3.097, -13.015], [1.242, 5.559, -12.955], [6.071, 3.93, -12.674], [2.862, 2.394, -12.628], [3.697, 4.805, -12.382], [1.765, 0.042, -12.129], [6.93, 6.371, -12.15], [5.428, 1.483, -12.071], [1.908, 5.845, -10.047], [2.014, 2.265, -9.858], [6.041, 5.477, -9.843], [5.988, 2.486, -9.774], [3.957, 6.013, -8.456], [8.012, 1.997, -8.331], [0.008, 5.988, -8.312], [4.005, 2.02, -8.274], [-0.002, -0.017, -7.025], [0.016, 4.007, -6.994], [4.015, 7.982, -7.054], [3.978, 4.043, -7.023], [6.002, -0.008, -5.722], [5.995, 4.011, -5.718], [2.013, 7.997, -5.727], [2.005, 4.008, -5.695], [6.003, 6.003, -4.164], [6.003, 2.001, -4.164], [2.001, 6.003, -4.164], [2.001, 2.001, -4.164], [8.004, 6.003, -2.616], [0.0, 2.001, -2.616], [4.002, 6.003, -2.616], [4.002, 2.001, -2.616], [0.0, 0.0, -1.308], [0.0, 4.002, -1.308], [4.002, 8.004, -1.308], [4.002, 4.002, -1.308], [6.003, 0.0, 0.0], [6.003, 4.002, 0.0], [2.001, 8.004, 0.0], [2.001, 4.002, 0.0], [6.003, 6.003, 1.549], [6.003, 2.001, 1.549], [2.001, 6.003, 1.549], [2.001, 2.001, 1.549], [8.004, 6.003, 3.098], [0.0, 2.001, 3.098], [4.002, 6.003, 3.098], [4.002, 2.001, 3.098], [0.0, 0.0, 4.406], [0.0, 4.002, 4.406], [4.002, 8.004, 4.406], [4.002, 4.002, 4.406], [6.014, -0.025, 5.717], [6.0, 3.956, 5.67], [1.976, 7.991, 5.728], [2.022, 4.077, 5.755], [6.058, 5.934, 7.206], [1.927, 2.025, 7.222], [5.991, 1.992, 7.253], [1.896, 6.072, 7.402], [3.954, 1.456, 8.695], [7.971, 2.444, 8.789], [4.075, 5.648, 8.818], [7.874, 6.099, 8.986], [3.856, 3.512, 9.688], [7.95, 0.343, 9.792], [4.973, 6.544, 10.639], [7.843, 4.227, 10.944], [1.851, 0.026, 11.113], [4.281, 0.928, 11.307], [5.511, 3.394, 11.369], [2.162, 3.545, 11.429], [6.875, 1.442, 11.76], [2.831, 6.003, 11.755], [5.329, 5.506, 12.987], [1.261, 1.641, 13.0], [0.145, 6.634, 13.151], [4.156, 2.593, 13.677], [2.276, 4.721, 14.098], [7.513, 3.657, 14.204], [3.571, 7.589, 14.182], [6.361, 0.734, 14.24], [5.236, 3.77, 15.973], [1.124, 7.703, 15.815], [6.311, 6.489, 16.009], [2.182, 2.469, 16.017], [3.042, 5.717, 16.829], [7.036, 1.645, 16.986], [0.326, 4.626, 16.966], [4.264, 0.552, 16.995], [5.31, 5.696, 18.728], [1.356, 1.68, 18.756], [0.203, 6.921, 18.885], [4.207, 2.901, 18.646], [7.317, 3.585, 19.481], [3.357, 7.695, 19.676], [6.146, 0.753, 19.829], [2.165, 4.742, 19.591]]}, "structure_relaxed_in_r2scan": {"lattice_angstrom": [[8.004, 0.0, 0.0], [0.0, 8.004, 0.0], [0.445, -4.008, 37.389]], "species": ["Hf", "Sn", "Sn", "Hf", "Sn", "Hf", "Sn", "Hf", "Sn", "P", "Hf", "Hf", "Hf", "P", "P", "P", "P", "In", "In", "In", "In", "P", "P", "P", "P", "Ga", "Ga", "Ga", "Ga", "P", "P", "P", "P", "In", "In", "In", "In", "P", "P", "P", "P", "Ga", "Ga", "Ga", "Ga", "P", "P", "P", "P", "In", "In", "In", "In", "P", "P", "P", "P", "Ga", "Ga", "Ga", "Ga", "P", "P", "P", "P", "In", "In", "In", "In", "P", "P", "P", "P", "Ga", "Ga", "P", "Hf", "P", "Hf", "P", "P", "P", "Ga", "Hf", "Hf", "Sn", "Sn", "Hf", "Sn", "Sn", "Hf", "Hf", "Hf", "Sn", "Sn", "Sn", "Sn", "Hf", "Hf", "Hf", "Hf", "Sn", "Sn", "Sn", "Sn", "Hf", "Hf"], "cartesian_positions_angstrom": [[4.762, 7.577, -16.069], [1.796, 6.552, -15.756], [6.035, 2.301, -15.685], [0.744, 3.662, -15.694], [2.954, 1.751, -15.445], [3.993, 4.717, -15.003], [6.884, 5.987, -14.948], [7.556, 0.672, -13.44], [4.127, 7.437, -13.276], [0.48, 3.1, -13.059], [1.228, 5.543, -12.933], [6.094, 3.924, -12.658], [2.905, 2.354, -12.67], [3.691, 4.796, -12.424], [1.808, 0.035, -12.163], [6.9, 6.39, -12.118], [5.442, 1.489, -12.065], [1.886, 5.809, -10.049], [2.042, 2.297, -9.904], [6.031, 5.489, -9.821], [6.001, 2.528, -9.766], [3.938, 6.02, -8.449], [8.044, 2.003, -8.354], [0.002, 5.991, -8.295], [4.01, 2.024, -8.278], [-0.002, -0.004, -7.03], [0.027, 3.999, -6.996], [4.016, 7.989, -7.057], [3.976, 4.045, -7.025], [6.002, -0.003, -5.718], [5.998, 4.009, -5.72], [2.011, 8.002, -5.727], [2.007, 4.007, -5.685], [6.003, 6.003, -4.164], [6.003, 2.001, -4.164], [2.001, 6.003, -4.164], [2.001, 2.001, -4.164], [8.004, 6.003, -2.616], [0.0, 2.001, -2.616], [4.002, 6.003, -2.616], [4.002, 2.001, -2.616], [0.0, 0.0, -1.308], [0.0, 4.002, -1.308], [4.002, 8.004, -1.308], [4.002, 4.002, -1.308], [6.003, 0.0, 0.0], [6.003, 4.002, 0.0], [2.001, 8.004, 0.0], [2.001, 4.002, 0.0], [6.003, 6.003, 1.549], [6.003, 2.001, 1.549], [2.001, 6.003, 1.549], [2.001, 2.001, 1.549], [8.004, 6.003, 3.098], [0.0, 2.001, 3.098], [4.002, 6.003, 3.098], [4.002, 2.001, 3.098], [0.0, 0.0, 4.406], [0.0, 4.002, 4.406], [4.002, 8.004, 4.406], [4.002, 4.002, 4.406], [6.019, -0.019, 5.715], [5.997, 3.97, 5.676], [1.975, 7.982, 5.734], [2.019, 4.072, 5.758], [6.057, 5.946, 7.218], [1.923, 2.016, 7.224], [6.005, 1.998, 7.253], [1.877, 6.058, 7.411], [3.961, 1.472, 8.68], [7.972, 2.437, 8.783], [4.075, 5.693, 8.823], [7.866, 6.09, 9.0], [3.889, 3.535, 9.654], [7.948, 0.343, 9.803], [4.919, 6.529, 10.698], [7.856, 4.188, 10.943], [1.861, 0.017, 11.112], [4.273, 0.957, 11.304], [5.52, 3.349, 11.372], [2.19, 3.524, 11.404], [6.921, 1.482, 11.783], [2.757, 5.949, 11.797], [5.285, 5.462, 13.006], [1.31, 1.67, 13.01], [0.138, 6.609, 13.166], [4.172, 2.609, 13.714], [2.237, 4.711, 14.163], [7.467, 3.61, 14.233], [3.535, 7.609, 14.171], [6.375, 0.695, 14.238], [5.218, 3.755, 16.068], [1.121, 7.675, 15.807], [6.266, 6.47, 16.023], [2.183, 2.438, 16.008], [3.061, 5.735, 16.87], [7.058, 1.593, 16.978], [0.363, 4.639, 16.94], [4.275, 0.579, 16.962], [5.267, 5.724, 18.85], [1.325, 1.707, 18.797], [0.194, 6.937, 18.845], [4.163, 2.877, 18.724], [7.28, 3.648, 19.384], [3.375, 7.806, 19.642], [6.219, 0.825, 19.844], [2.112, 4.769, 19.624]]}}, {"contact_face": "(100)", "contact_strains_percent": [0.3, 0.3], "area_angstrom2": 64.1, "formula": "Ga16Hf19In16P37Sn15", "electron_barrier_eV": 0.95, "hole_barrier_eV": 0.78, "interface_energy_J_per_m2": -0.02, "rough_electron_barriers_at_the_semiconductors_upper_and_lower_faces_from_the_field_in_its_middle_eV": [0.69, 1.22], "k_mesh": [4, 4, 1], "largest_force_eV_per_angstrom": 0.028, "relaxation_settled": true, "thickest_mixed_layer_angstrom": 1.4, "contact_atoms": 34, "contact_atoms_over_3.6_angstrom_from_the_semiconductors": 14, "structure_from_the_learned_potential": {"lattice_angstrom": [[8.004, 0.0, 0.0], [0.0, 8.004, 0.0], [0.956, -1.496, 36.434]], "species": ["Sn", "Sn", "Sn", "Hf", "P", "Hf", "Hf", "Hf", "Hf", "P", "Hf", "P", "P", "P", "In", "In", "In", "In", "P", "P", "P", "P", "Ga", "Ga", "Ga", "Ga", "P", "P", "P", "P", "In", "In", "In", "In", "P", "P", "P", "P", "Ga", "Ga", "Ga", "Ga", "P", "P", "P", "P", "In", "In", "In", "In", "P", "P", "P", "P", "Ga", "Ga", "Ga", "Ga", "P", "P", "P", "P", "In", "In", "In", "In", "P", "P", "P", "P", "Ga", "Ga", "Ga", "Ga", "P", "P", "Hf", "P", "P", "Hf", "Sn", "Hf", "Sn", "Hf", "Hf", "Sn", "Sn", "Hf", "Hf", "Sn", "Sn", "Sn", "Sn", "Hf", "Hf", "Hf", "Hf", "Sn", "Sn", "Sn", "Sn", "Hf", "Hf"], "cartesian_positions_angstrom": [[0.528, 0.965, -15.087], [3.052, 7.371, -15.288], [4.471, 4.751, -15.074], [7.177, 3.665, -14.939], [5.135, 2.136, -13.795], [2.294, 3.167, -13.5], [0.791, 6.279, -13.355], [4.2, 7.895, -12.749], [7.338, 1.374, -12.547], [0.061, 3.928, -12.485], [5.56, 4.529, -12.394], [3.053, 5.488, -12.306], [6.518, 6.962, -12.067], [1.929, 0.925, -12.043], [5.885, 2.411, -10.002], [2.09, 5.301, -9.845], [1.969, 2.399, -9.834], [6.028, 5.557, -9.698], [7.902, 2.031, -8.396], [0.092, 5.995, -8.358], [3.989, 2.012, -8.32], [3.997, 6.028, -8.28], [-0.007, 0.024, -7.084], [0.008, 3.999, -7.016], [3.992, 8.029, -7.011], [4.014, 4.006, -6.99], [6.014, -0.004, -5.723], [6.02, 4.002, -5.7], [1.977, 8.016, -5.722], [2.005, 3.996, -5.701], [6.003, 6.003, -4.164], [6.003, 2.001, -4.164], [2.001, 6.003, -4.164], [2.001, 2.001, -4.164], [8.004, 6.003, -2.616], [0.0, 2.001, -2.616], [4.002, 6.003, -2.616], [4.002, 2.001, -2.616], [0.0, 0.0, -1.308], [0.0, 4.002, -1.308], [4.002, 8.004, -1.308], [4.002, 4.002, -1.308], [6.003, 0.0, 0.0], [6.003, 4.002, 0.0], [2.001, 8.004, 0.0], [2.001, 4.002, 0.0], [6.003, 6.003, 1.549], [6.003, 2.001, 1.549], [2.001, 6.003, 1.549], [2.001, 2.001, 1.549], [8.004, 6.003, 3.098], [0.0, 2.001, 3.098], [4.002, 6.003, 3.098], [4.002, 2.001, 3.098], [0.0, 0.0, 4.406], [0.0, 4.002, 4.406], [4.002, 8.004, 4.406], [4.002, 4.002, 4.406], [6.012, -0.003, 5.723], [5.996, 3.987, 5.698], [1.995, 7.998, 5.706], [2.007, 4.016, 5.74], [6.046, 5.978, 7.24], [2.003, 1.986, 7.252], [5.983, 2.01, 7.269], [1.96, 6.036, 7.295], [4.039, 6.056, 8.786], [7.998, 1.993, 8.794], [3.981, 1.842, 8.819], [7.983, 5.912, 8.873], [3.986, 3.994, 9.749], [7.845, -0.018, 10.037], [0.115, 3.9, 10.229], [4.229, 6.843, 11.023], [1.94, 7.945, 11.151], [5.901, 3.777, 11.216], [3.722, 1.747, 11.454], [2.227, 3.978, 11.556], [6.162, 0.148, 11.743], [2.236, 6.216, 13.022], [5.093, 5.299, 13.189], [6.217, 2.288, 13.224], [1.079, 1.18, 13.326], [2.94, 3.349, 14.174], [6.921, 7.37, 14.306], [0.087, 4.677, 14.331], [4.042, 0.607, 14.297], [4.067, 6.203, 15.829], [8.017, 2.178, 15.946], [1.314, 7.328, 15.988], [5.33, 3.326, 15.926], [6.063, -0.023, 17.163], [2.054, 4.044, 16.931], [7.286, 5.273, 17.25], [3.225, 1.315, 17.13], [6.165, 2.474, 18.638], [2.172, 6.418, 18.651], [4.712, 5.017, 18.466], [0.77, 1.212, 18.772], [0.098, 4.749, 20.089], [4.047, 0.659, 19.852], [2.784, 3.312, 19.981], [6.7, 7.429, 20.338]]}, "structure_relaxed_in_r2scan": {"lattice_angstrom": [[8.004, 0.0, 0.0], [0.0, 8.004, 0.0], [0.959, -1.563, 36.474]], "species": ["Sn", "Sn", "Sn", "Hf", "P", "Hf", "Hf", "Hf", "Hf", "P", "Hf", "P", "P", "P", "In", "In", "In", "In", "P", "P", "P", "P", "Ga", "Ga", "Ga", "Ga", "P", "P", "P", "P", "In", "In", "In", "In", "P", "P", "P", "P", "Ga", "Ga", "Ga", "Ga", "P", "P", "P", "P", "In", "In", "In", "In", "P", "P", "P", "P", "Ga", "Ga", "Ga", "Ga", "P", "P", "P", "P", "In", "In", "In", "In", "P", "P", "P", "P", "Ga", "Ga", "Ga", "Ga", "P", "P", "Hf", "P", "P", "Hf", "Sn", "Hf", "Sn", "Hf", "Hf", "Sn", "Sn", "Hf", "Hf", "Sn", "Sn", "Sn", "Sn", "Hf", "Hf", "Hf", "Hf", "Sn", "Sn", "Sn", "Sn", "Hf", "Hf"], "cartesian_positions_angstrom": [[0.475, 0.987, -15.085], [2.942, 7.313, -15.246], [4.407, 4.704, -15.072], [7.141, 3.635, -14.97], [5.155, 2.083, -13.814], [2.306, 3.141, -13.443], [0.787, 6.256, -13.326], [4.186, 7.884, -12.756], [7.378, 1.368, -12.476], [0.059, 3.925, -12.489], [5.581, 4.458, -12.402], [3.08, 5.463, -12.309], [6.485, 6.962, -12.002], [1.919, 0.88, -12.04], [5.895, 2.462, -10.006], [2.077, 5.29, -9.874], [1.975, 2.401, -9.843], [6.043, 5.554, -9.685], [7.909, 2.031, -8.398], [0.109, 5.992, -8.356], [4.006, 2.01, -8.344], [3.984, 6.018, -8.31], [-0.003, 0.027, -7.082], [0.015, 3.996, -7.016], [3.995, 8.023, -7.031], [4.013, 4.005, -7.003], [6.009, -0.006, -5.729], [6.017, 4.002, -5.703], [1.985, 8.02, -5.728], [2.01, 3.997, -5.698], [6.003, 6.003, -4.164], [6.003, 2.001, -4.164], [2.001, 6.003, -4.164], [2.001, 2.001, -4.164], [8.004, 6.003, -2.616], [0.0, 2.001, -2.616], [4.002, 6.003, -2.616], [4.002, 2.001, -2.616], [0.0, 0.0, -1.308], [0.0, 4.002, -1.308], [4.002, 8.004, -1.308], [4.002, 4.002, -1.308], [6.003, 0.0, 0.0], [6.003, 4.002, 0.0], [2.001, 8.004, 0.0], [2.001, 4.002, 0.0], [6.003, 6.003, 1.549], [6.003, 2.001, 1.549], [2.001, 6.003, 1.549], [2.001, 2.001, 1.549], [8.004, 6.003, 3.098], [0.0, 2.001, 3.098], [4.002, 6.003, 3.098], [4.002, 2.001, 3.098], [0.0, 0.0, 4.406], [0.0, 4.002, 4.406], [4.002, 8.004, 4.406], [4.002, 4.002, 4.406], [6.014, 0.012, 5.727], [5.994, 3.997, 5.704], [1.998, 8.014, 5.712], [2.009, 4.023, 5.744], [6.045, 5.988, 7.242], [2.018, 1.997, 7.271], [5.986, 2.024, 7.277], [1.966, 6.046, 7.293], [4.039, 6.062, 8.798], [8.005, 2.053, 8.795], [4.003, 1.83, 8.831], [7.985, 5.97, 8.86], [4.017, 3.98, 9.735], [7.831, 0.039, 10.031], [0.128, 3.976, 10.231], [4.173, 6.92, 11.008], [1.906, 7.969, 11.157], [5.925, 3.797, 11.252], [3.73, 1.772, 11.516], [2.263, 4.024, 11.583], [6.17, 0.195, 11.766], [2.203, 6.232, 13.011], [5.057, 5.347, 13.145], [6.19, 2.303, 13.252], [1.136, 1.119, 13.423], [2.956, 3.367, 14.194], [6.941, 7.346, 14.308], [0.129, 4.656, 14.361], [4.063, 0.571, 14.325], [4.037, 6.126, 15.801], [8.017, 2.144, 15.946], [1.269, 7.259, 16.067], [5.305, 3.34, 15.978], [6.007, -0.044, 17.148], [2.039, 4.01, 16.975], [7.296, 5.284, 17.316], [3.172, 1.272, 17.125], [6.128, 2.432, 18.655], [2.15, 6.372, 18.709], [4.71, 5.026, 18.521], [0.724, 1.154, 18.768], [0.09, 4.65, 20.132], [4.062, 0.598, 19.82], [2.756, 3.22, 19.999], [6.659, 7.332, 20.337]]}}], "notes_on_the_results": {"notes": ["in cells 1 and 2 the two interfaces together are rich in the semiconductor's anions, as the search could choose among a face's endings and add atoms; a real contact with fewer to draw on could have another barrier", "a negative interface energy may mean that the two crystals gain by reacting, or may come from where a free chemical potential was put in its range. The barrier is that of the arrangements found, and another search could give a different one", "the search could add or remove atoms at the chemical potentials given, as if from a reservoir, and the interface energy includes what that gained; had the two crystals been their only source, with pure elements left over or the alloy's proportions shifted, the same cells would give 0.40 J/m², or less if those elements reacted in turn", "along (001) this ordered alloy is a stack of pure planes, and the search tried only three of each face's four endings, so which parent compound's layer meets the contact, and a surplus of up to a plane, may come from that limit or from only a slight preference"]}, "run_times": ["structure search with the learned potential PET-MAD, 2 runs (103 to 107 atoms): 545 to 552 s each on 16 vCPUs (AMD EPYC).", "r²SCAN relaxation in our DFT code, 2 runs (103 to 107 atoms): 127 to 156 s each on 16 vCPUs (AMD EPYC).", "r²SCAN single point in our DFT code (107 atoms): 1,013 s on 16 vCPUs (Intel Xeon).", "r²SCAN single point in our DFT code (103 atoms): 168 s on 16 vCPUs (Intel Xeon)."]}